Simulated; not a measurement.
{"formula": "ZnPdGaO4", "space_group": "C2/m", "property": "dielectric response", "method": {"name": "PBEsol+U (U = 3.5 eV on Pd) perturbation theory, at 0 K, in its magnetic order", "program": "dft", "known_error": "In our tests of PBEsol on magnetic insulators, nearly all with a U, the electronic permittivity was typically 17% above the measured one (17 crystals, whose mean errors ran from 5 to 40%), and the static one typically 15% off, mostly too high, and at worst by about 43% (19, many measured at room temperature), but no tested crystal had a moment on a 4d or 5d metal."}, "notes": ["HSE06, or a U, can also open a gap in a crystal that is really a metal, and an insulator's response then doesn't apply to it.", "The remaining notes are on the crystal's structure and ground state.", "Without a U, r²SCAN can turn an insulating oxide or halide with moments into a metal.", "r²SCAN can give a metal moments that are too large, or that the real one lacks, and can choose the wrong order."], "caution": "Some of these results are doubtful; see the notes after them.", "values": {"static_permittivity": null, "electronic_permittivity": null, "ionic_permittivity": null, "refractive_index": null, "principal_refractive_indices": null, "birefringence": null, "reflectance_below_the_gap": null, "electronic_polarisability_Å3_per_formula_unit": null, "static_permittivity_tensor": null, "electronic_permittivity_tensor": null, "born_charges_e": null, "infrared_active_frequencies_cm-1": null, "permittivity_that_each_adds": null, "other_optical_frequencies_cm-1": null, "highest_polar_longitudinal_frequency_cm-1": null}, "structure": {"cell": {"a": 10.256, "b": 6.074, "c": 6.03, "beta": 125.04}, "sites": [["Zn", "4i", 0.3789, 0, 0.6223], ["Pd", "4e", 0.25, 0.25, 0], ["Ga", "2a", 0, 0, 0], ["Ga", "2c", 0, 0, 0.5], ["O", "4i", 0.2276, 0, 0.7138], ["O", "4i", 0.236, 0, 0.2144], ["O", "8j", 0.0091, 0.2236, 0.7611]], "relaxed_in": "r²SCAN", "starting_structure": "a calculated one from the Alexandria database"}, "ground_state": {"method": "r²SCAN", "program": "dft", "energy_above_hull_meV_per_atom": 84, "magnetic_order": "antiferromagnetic"}, "notes_on_the_results": {"notes": ["In r²SCAN the gap is under 0.3 eV, so the crystal was relaxed again in PBEsol+U, with a U of 3.5 eV on Pd. These results are for that crystal, and the structure that is given is the one from which it began. The new cell is 0.3% smaller, and its gap on the k-mesh is 0.06 eV.", "The numbers that follow are only as calculated, and are too unsure to count as results. In PBEsol+U the gap is only 0.06 eV, under our limit of 0.1 eV, below which the response to a field may not be converged.", "The k-mesh may be coarse for the vibrations. It wasn't refined further, since a small error in their forces would change the static permittivity by under 4%.", "Electronic permittivity ε∞, with the ions held: 8.73 along b, and from 7.31 to 9.33 in the plane of a and c, with a mean of 8.45. Well below the gap and above the vibrations, the mean gives a refractive index of 2.908, and the birefringence is 0.351. The least direct gap is only 0.36 eV in PBEsol+U, whose gaps are usually too narrow, so the electronic permittivity and the figures that grow with it may be too large. In our tests r²SCAN's ε∞ was 7% above measurement in GaAs, but 29% in Cu₂O, whose band edge has d states.", "Born charges in e, as means over directions, with their range over an element's sites: Zn +2.41, Pd +2.08, Ga +3.13 to +3.23, O −2.11 to −1.79.", "Static permittivity, with the ions free and the cell held: 15.8 along b, and from 12.2 to 16.4 in the plane of a and c, with a mean of 14.8. Of the 6.37 that the ions add to the mean permittivity, 0.93 comes from the vibration at 147 cm⁻¹ (kinetic energy 38% Pd, 36% Zn and 17% Ga), 0.61 from that at 384 cm⁻¹ (84% O) and 0.60 from that at 357 cm⁻¹ (78% O and 21% Pd). The lowest vibration that adds 0.1 or more is at 125 cm⁻¹ (54% Ga and 35% Pd), and adds 0.10. The polar vibrations' mean frequency, weighted by what each adds and taken over inverse squares, is 225 cm⁻¹.", "Optical vibrations at Γ, without the longitudinal shift, run from 125 to 638 cm⁻¹, and number 39. The lowest optical vibration's kinetic energy is 54% Ga and 35% Pd, and the highest one's 94% O. With the field that a long polar wave brings, the highest frequency in any direction is 647 cm⁻¹, and that vibration's kinetic energy is 89% O.", "The crystal has no gap in r²SCAN, and a separate run found one of 1.22 eV in HSE06.", "The remaining notes are on the crystal's structure and ground state.", "The crystal's relaxation began in space group Imma with 14 atoms in the primitive cell, and didn't keep that symmetry."]}, "run_times": {"this_property": ["PBEsol+U single point, 6 runs (28 atoms, 32 k-points, spin-polarised): 28 to 47 s each on 4 vCPUs (Intel Xeon), summing to 3.8 min.", "PBEsol+U single point (28 atoms, 288 k-points, spin-polarised): 17 s on 16 vCPUs (AMD EPYC).", "PBEsol+U search for the lowest filling of the orbitals (28 atoms, 15 k-points, spin-polarised, light settings): 48 s on 4 vCPUs (Intel Xeon).", "PBEsol+U relaxation (28 atoms, 120 k-points, spin-polarised, 8 steps): 21 s on 16 vCPUs (AMD EPYC).", "PBEsol+U single point with band energies, 3 runs (28 atoms, 288 k-points, spin-polarised): from 38 s (bands at 232 k-points) to 52 s (bands at 30 k-points) on 16 vCPUs, summing to 2.2 min.", "PBEsol+U DFPT Γ-point phonons, permittivity and Born charges with their ground state (28 atoms, 120 k-points, further k-points of its own for the field's response, spin-polarised): 3.4 min on 16 vCPUs (AMD EPYC).", "Together these used 2.0 vCPU-hours."]}}